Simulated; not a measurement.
{"formula": "Ba3CeAl2O8", "space_group": "P-3m1", "property": "Bader charges", "method": {"name": "r²SCAN, with Bader's analysis of the density", "program": "our DFT code", "known_error": "In our tests on over 100 crystals, our DFT code's and VASP's mean charges of an element differed by 0.01 e in the median, and by about 0.3 e at most, in perchlorates, where our DFT code's match a calculation with all the electrons."}, "notes": ["Sites are numbered by element in the order of the structure's list, and are given only where an element's atoms differ by 0.05 e or more.", "A Bader charge is not an oxidation state: in a salt it's usually smaller, and in an alloy it also counts how the atoms share the space.", "Our own script averages the atoms' charges, and gives any maximum of the density on a bond between two like atoms of a non-metal or metalloid to those atoms.", "The remaining notes are on the crystal's structure and ground state.", "The gap in r²SCAN is typically 20 to 30% too narrow, by our tests."], "structure": {"cell": {"a": 5.897, "c": 7.512}, "sites": [["Ba", "1a", 0, 0, 0], ["Ba", "2d", "1/3", "2/3", 0.3224], ["Ce", "1b", 0, 0, 0.5], ["Al", "2d", "1/3", "2/3", 0.7802], ["O", "2d", "1/3", "2/3", 0.0073], ["O", "6i", 0.1735, 0.8265, 0.6824]], "relaxed_in": "r²SCAN", "starting_structure": "a calculated one from the Alexandria database"}, "values": {"mean_charges_e": {"Ba": 1.58, "Ce": 2.35, "Al": 2.54, "O": -1.52}, "charges_of_unlike_sites_e": {"Ba1": 1.63, "Ba2": 1.55, "O1": -1.58, "O2": -1.5}, "mean_basin_volumes_Å3": {"Ba": 24.3, "Ce": 14.9, "Al": 3.6, "O": 16.4}}, "ground_state": {"method": "r²SCAN", "program": "our DFT code", "energy_above_hull_meV_per_atom": 55, "magnetic_order": "none"}, "run_times": {"this_property": ["Our DFT code, r²SCAN single point with Bader charges (14 atoms, 240 k-points): 10 s on 4 vCPUs (AMD EPYC)."]}}